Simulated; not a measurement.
{"step": "ZrI4* + Al* → ZrI3* + AlI*", "face": "D0₂₃-ZrAl₃(110)", "about": "Part of a network of reactions for the thermal atomic layer deposition of ZrAl3 on itself. The slab was cut from the crystal at rev-vdW-DF2's lattice (a = 4.007, c = 17.296 Å), and is 8.6 Å thick, with its lowest 57% of atoms held and Al outermost. In rev-vdW-DF2 it had the lowest surface energy of 26 endings of 5 low-index faces that aren't polar, each in its smallest cell, at chemical potentials midway between those of the film's equilibria with its two neighbouring solids. In rev-vdW-DF2's tests of this slab with Cl, CO and an adatom, a finer k-mesh than the energies' moved an energy of adsorption by up to 0.03 eV (1.9%), a wider cell (where the site was the same) by 0.01 eV (0.7%), and more held layers by 0.05 eV (3.6%), where the percentages are of those energies' mean size. The film is taken to be this form of the crystal, though it may grow in another, or be amorphous.", "method": "Plane-wave PAW DFT in our DFT code. rev-vdW-DF2 made the structures and vibrations, from starts that learned potentials proposed, and r²SCAN+rVV10, optB88-vdW and RPBE are single points on those structures. optB88-vdW is close kin to rev-vdW-DF2, so their agreement shows little, and RPBE has no dispersion, so it binds large fragments too weakly. A star marks what is adsorbed. Each fragment is alone in its cell on a clean face, where a film that grows is crowded and rough. Energies are electronic, with no zero-point energy unless they say so. The slab is Al66Zr18, with its lowest 48 atoms held, in a cell of 1.47 nm² by 25 Å, with a dipole correction. Its k-mesh is 2×2 shifted for structures and 3×3 shifted for energies, which are extrapolated from a Gaussian smearing of 0.2 eV. Each energy had a search for lower electronic states. rev-vdW-DF2's also tested for a magnet, and the other methods have spin only where it found one. Wavenumbers are with the slab held still, so by the reduced mass the stretch of a bond to one of its atoms is too low, by up to about half where that atom is much the lighter. Reactants and products are each at their lowest found, and apart, from runs that aren't among those timed here. For a metal complex that any cycle doses, a whole silane, H2, O2, O3 and N2O, that is only among the forms in which it lands from the gas. Atoms count as bonded within 1.22 times the sum of their covalent radii plus 0.1 Å, and hollows of different stacking aren't told apart.", "search": "The learned potential PET-MAD began 18 scans and 40 guesses with the bonds half made, and refined the lowest, which it also tried at 24 other places. Another learned potential climbed from 32 copies of the lowest tops. DFT tried 4 of the lowest paths, and a lower one may exist. Moves between sites and conformers are taken to be faster than the step. One calculator jumped between all these structures, which is the likely cause of any warning on its trajectory's energy.", "known_errors": ["Against 15 barriers of small molecules on Ru, Rh, Ir and NiAl, derived from measurements (three are those of functionals that match molecular beams, one of them RPBE), the mean absolute error was 0.41 eV (46% of the mean size) in rev-vdW-DF2, 0.50 (55%) in r²SCAN+rVV10, 0.35 (39%) in optB88-vdW and 0.16 (18%) in RPBE. On average rev-vdW-DF2 put the 7 from the gas 0.56 eV (77%) too low, the 5 splittings on the surface 0.29 eV (31%) too low and the 3 recombinations 0.28 eV (22%) too high. In rev-vdW-DF2, 29 differences between them of over 0.2 eV (0.87 on average) were 58% off, and 86% had the right sign. So rev-vdW-DF2 missed our pass mark (0.2 eV and 25%, with differences under 50% off and 85% right in sign). RPBE met it. Trends between faces are barely tested. No measured case had a halogen, a precursor or a large ligand, or was on Mo or a silicide.", "In all 26 whole reactions that were checked against tabulated enthalpies (of metal halides, carbonyls and RuO₄), all four methods put the way from the gaseous precursor to the film too far uphill, by a mean 1.6 to 1.9 eV a molecule (47% to 57% of the mean size). Their spread doesn't show this error, and how it's shared among the steps is unknown.", "A random 162 steps were searched again on PET-MAD alone, about three times as hard and from another seed. In rev-vdW-DF2 its top was over 0.1 eV lower (about 14% of a typical barrier) in 24, and that much higher in 11. Only 10 of the lower ones were converged saddles that lead to the products, and those were at most 0.5 eV lower.", "As a test of the program alone, VASP made r²SCAN+rVV10 single points on the same structures for 1099 steps of smaller fragments without spin. Its barriers differed from our DFT code's by a mean 0.004 eV (0.6% of their mean size), and by at most 0.03."], "outcome": "The top is a saddle that was converged on DFT's forces, with a negative curvature along its mode. DFT relaxations from its two sides gave the structures before and after it. Those could stop at 0.05 eV/Å, so either may be a shelf and no true minimum. It's the highest point of a path of several stages, not all of which DFT followed.", "top_above_the_reactants_eV": {"rev-vdW-DF2": 0.65, "r²SCAN+rVV10": 0.71, "optB88-vdW": 0.63, "RPBE": 0.62, "range": "0.09 eV, 14% of their mean size (0.08 eV without RPBE)"}, "reaction_energy_eV": {"rev-vdW-DF2": 0.5, "r²SCAN+rVV10": 0.49, "optB88-vdW": 0.48, "RPBE": 0.23, "range": "0.27 eV, 64% of their mean size (0.02 eV without RPBE)", "signs": "agree"}, "rates": {"about": "By transition-state theory, at kT/h over the highest in free energy of the top and the two sides, with no tunnelling, diffusion or count of equivalent paths. Where two fragments meet, a constant is per site, and is to be multiplied by both coverages. The adsorbate's atoms vibrate harmonically on a rigid slab, with imaginary modes and those under 50 cm⁻¹ raised to that, which understates the entropy of what is loosely bound.", "°C": [200, 300, 400], "forward": {"rev-vdW-DF2_zero_point_change_to_the_top_eV": -0.01, "rev-vdW-DF2_prefactor_over_the_top_at_300_°C_per_s": "6.2e+12", "log10_rate_constant_per_s": {"rev-vdW-DF2": [5.9, 7.1, 8.0], "r²SCAN+rVV10": [5.2, 6.6, 7.5], "optB88-vdW": [6.1, 7.3, 8.1], "RPBE": [6.2, 7.4, 8.2], "range": [1.0, 0.8, 0.7], "range_without_RPBE": [0.9, 0.7, 0.6]}}, "backward": {"rev-vdW-DF2_zero_point_change_to_the_top_eV": -0.01, "rev-vdW-DF2_prefactor_over_the_top_at_300_°C_per_s": "1.7e+12", "log10_rate_constant_per_s": {"rev-vdW-DF2": [10.7, 11.0, 11.2], "r²SCAN+rVV10": [9.9, 10.3, 10.6], "optB88-vdW": [10.7, 11.0, 11.2], "RPBE": [8.1, 8.8, 9.3], "range": [2.6, 2.2, 1.9], "range_without_RPBE": [0.8, 0.7, 0.6]}}}, "in_rev-vdW-DF2": {"apart": {"ZrI4*": "Zr to 4 Al and 1 Zr; I to 1 Al (×4)", "Al*": "Al to 5 Al", "AlI*": "Al to 5 Al", "ZrI3*": "Zr to 5 Al; I to 1 Al (×3)"}, "along_the_path": {"before": {"eV_against_the_top_on_the_structures_mesh": -0.05, "parting_Zr1–I3_Å": 3.13, "forming_I3–Al6_Å": 2.69, "bonded": "Zr to 4 Al and 1 Zr; I to 1 Al (×3); Al to 2 Al and 1 Zr"}, "top": {"eV_against_the_top_on_the_structures_mesh": 0.0, "parting_Zr1–I3_Å": 3.77, "forming_I3–Al6_Å": 2.58, "bonded": "Zr to 4 Al and 1 Zr; I to 1 Al (×3); Al to 3 Al and 1 Zr"}, "after": {"eV_against_the_top_on_the_structures_mesh": -0.17, "parting_Zr1–I3_Å": 5.35, "forming_I3–Al6_Å": 2.51, "bonded": "Zr to 4 Al and 1 Zr; I to 1 Al (×3); Al to 4 Al and 1 Zr"}}, "at_the_top": {"bonds_to_the_slab_Å": {"Zr1–Al(s)": [2.86, 3.12, 3.17, 3.33], "Zr1–Zr(s)": [3.07], "I2–Al(s)": [2.75], "I4–Al(s)": [2.88], "I5–Al(s)": [2.8], "Al6–Al(s)": [2.65, 2.82, 3.15], "Al6–Zr(s)": [2.73]}, "own_bonds_Å": {"Zr1–I2": 2.99, "Zr1–I4": 2.88, "Zr1–I5": 2.89, "I3–Al6": 2.58}, "bader_charge_e": "not given, as its basins were doubtful", "work_function_eV": {"clean": 4.21, "with_it": 4.37}, "d_band_centre_of_the_bonded_atoms_when_clean_eV": 1.24, "largest_move_of_a_slab_atom_Å": 0.15, "wavenumbers_cm-1": "34i 16 25 35 44 61 61 65 66 74 78 84 97 119 150 173 186 349", "structure_Å": "Zr1 0.00 0.00 1.58; I2 -0.08 2.73 2.80; I3 0.34 -3.27 3.42; I4 -2.69 -0.31 2.56; I5 2.71 -0.07 2.57; Al6 1.26 -4.10 1.17; Zr(s) -0.10 0.50 -1.45; Al(s) -0.60 2.93 0.10; Al(s) -2.57 0.96 -0.02; Al(s) 2.55 -0.05 -0.22; Al(s) 0.48 -2.07 -0.34; Zr(s) 1.11 -4.70 -1.49; Al(s) 3.67 -5.15 0.14; Al(s) -1.52 -4.16 -0.31"}}, "run_times": ["a search for a fragment's poses with the learned potential PET-MAD (89 atoms): 1,055 s on 16 vCPUs (Intel Xeon).", "a search for a step's saddles with the learned potential PET-MAD (90 atoms): 911 s on 16 vCPUs (AMD EPYC).", "rev-vdW-DF2 search for a saddle and its ends in our DFT code, with the learned potential PET-MAD choosing the steps, 2 runs (90 atoms): 970 to 2,128 s each on 16 vCPUs (Intel Xeon).", "rev-vdW-DF2 relaxation of a slab in our DFT code (84 atoms): 34 s on 16 vCPUs (Intel Xeon).", "rev-vdW-DF2 single point on a slab in our DFT code, with a search for lower electronic states, 3 runs (84 to 90 atoms): 63 to 340 s each on 16 vCPUs (AMD EPYC, Intel Xeon).", "r²SCAN+rVV10 single point on a slab in our DFT code, with a search for lower electronic states, 2 runs (84 to 90 atoms): 99 to 256 s each on 16 vCPUs (AMD EPYC, Intel Xeon).", "optB88-vdW single point on a slab in our DFT code, with a search for lower electronic states, 2 runs (84 to 90 atoms): 56 to 172 s each on 16 vCPUs (AMD EPYC, Intel Xeon).", "RPBE single point on a slab in our DFT code, with a search for lower electronic states, 2 runs (84 to 90 atoms): 31 to 33 s each on 16 vCPUs (AMD EPYC).", "searches for saddles and their ends with a learned potential, and not DFT (90 atoms): 35 s on one shared H100.", "rev-vdW-DF2 force constants of an adsorbate by finite differences in our DFT code (90 atoms): 572 s on 16 vCPUs (AMD EPYC)."]}